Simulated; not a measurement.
{"formula": "CdSe", "space_group": "P6_3mc", "property": "the electronic and static permittivities, Born charges and optical vibrations at Γ", "method": {"name": "the dielectric response, starting from the crystal as relaxed in B3LYP", "program": "our DFT code", "run_in": "B3LYP", "by_quantity": ["birefringence: B3LYP, of the electrons alone, at long wavelengths; in size", "refractive index: B3LYP, of the electrons alone, at long wavelengths"], "in_general": "Perturbation theory gives the electronic permittivity and, except in most magnets, the Born charges. Where it can't take the ground state's functional, another stands in. Harmonic vibrations give the ions' part. Against measurements, r²SCAN's electronic permittivity was typically 5% off (HSE06's 2%), at worst 31% high or 66% low, and the top frequency 3%. Across 120 crystals, r²SCAN's static permittivity was typically 4% off below 20, and 21% above. Our DFT code gives the electrons' response and force constants. A repeat uses VASP. Our own scripts take slopes where runs give only forces or Berry phases, impose symmetry and sum rules, find the modes, and apply Gonze and Lee's formulas."}, "caution": "Some of these results are doubtful; see the notes after them.", "values": {"electronic_permittivity": 6.28, "static_permittivity": 10.4, "refractive_index": 2.506, "birefringence": 0.018, "lowest_optical_vibration_at_Γ_in_cm⁻¹": 39, "highest_vibration_at_Γ_without_the_longitudinal_shift_in_cm⁻¹": 174, "highest_vibration_at_Γ_with_the_longitudinal_shift_in_cm⁻¹": 196}, "structure": {"cell": {"a": 4.415, "c": 7.21}, "sites": [["Cd", "2b", "1/3", "2/3", 0], ["Se", "2b", "1/3", "2/3", 0.3755]], "relaxed_in": "B3LYP", "starting_structure": "a measured one from the Crystallography Open Database"}, "notes_on_the_results": {"notes": ["Our DFT code calculated the response to a field and the vibrations at Γ by perturbation theory in B3LYP, for the relaxed crystal. The field's k-mesh was a little too coarse. So the response is corrected by two thirds of the change that r²SCAN shows from that mesh to a converged one, since HSE06's electronic permittivity changed by about that share in our tests. Uncorrected, its mean is 6.12.", "Electronic permittivity ε∞, with the ions held: 6.25 in the plane of a and b and 6.34 along c, with a mean of 6.28. Well below the gap and above the vibrations, the mean gives a refractive index of 2.506, and the birefringence is 0.018, with the higher index for a field along c.", "Born charges in e, as means over directions: Cd +2.33, Se −2.33. For a shift and a field along c they are +2.39 and −2.39.", "Static permittivity, with the ions free and the cell held: 10.1 in the plane of a and b and 10.8 along c, with a mean of 10.4. Of the 4.08 that the ions add to the mean, 2.60 comes from the vibration at 154 cm⁻¹ (kinetic energy 59% Se and 41% Cd) and 1.49 from that at 150 cm⁻¹ (59% Se and 41% Cd). The polar vibrations' mean frequency, weighted by what each adds and taken over inverse squares, is 152 cm⁻¹.", "Optical vibrations at Γ, without the longitudinal shift, in cm⁻¹: 39 (×2), 121, 150*, 154* (×2), 155 (×2), 174. Those marked * are infrared-active. The lowest one's kinetic energy is 67% Cd and 33% Se, and the highest one's 90% Se and 10% Cd. With the field that a long polar wave brings, the highest frequency in any direction is 196 cm⁻¹, and that vibration's kinetic energy is 59% Se and 41% Cd."], "on_the_method": {"caveats": ["Our DFT code calculated the response to a field and the vibrations at Γ by perturbation theory in B3LYP, for the relaxed crystal. The field's k-mesh was a little too coarse. So the response is corrected by two thirds of the change that r²SCAN shows from that mesh to a converged one, since HSE06's electronic permittivity changed by about that share in our tests."]}}, "run_times": {"this_calculation": ["Our DFT code, B3LYP DFPT Γ-point phonons with their ground state (4 atoms, 245 k-points): 3.3 min on 32 vCPUs (Intel Xeon).", "Our DFT code, B3LYP single point (4 atoms, 75 k-points): 13 s on 16 vCPUs (Intel Xeon).", "Our DFT code, B3LYP DFPT permittivity and Born charges with their ground state (4 atoms, 75 k-points): 92 s on 16 vCPUs (Intel Xeon).", "Our DFT code, r²SCAN DFPT permittivity and Born charges with their ground state, 2 runs (4 atoms): 28 s (75 k-points) and 3.4 min (245 k-points, 1,568-point non-uniform k-mesh for the field's response in a reduced basis) on 4 vCPUs (AMD EPYC).", "Together these used 2.5 vCPU-hours."]}}